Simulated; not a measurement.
{"formula": "MnAlCl6", "space_group": "C2", "property": "refractive index and optical absorption", "method": {"name": "r²SCAN+U+rVV10 by independent particles, moved to HSE06's gap, without excitons, local fields, phonons or spin–orbit coupling", "program": "dft", "known_error": "We have no test on magnets, and in our tests on 54 other crystals with direct gaps over 1.2 eV, it missed the refractive index measured below the gap by 3% on average."}, "notes": ["HSE06 can hold up moments and open a false gap in a compound that is really a metal, as many with one d electron or a mixed valence are.", "The onsets share the error of HSE06's gap. In our tests on 44 magnetic insulators of 3d metals, HSE06 missed the measured gap, mostly an edge of absorption, by 0.7 eV on average, and was usually too wide.", "Coordinates of k are in the reciprocal axes of the conventional cell.", "The remaining notes are on the crystal's structure and ground state.", "In our tests on five chlorides and bromides, the gap in r²SCAN with a U was up to 1.5 eV too narrow.", "r²SCAN+U+rVV10 can choose the wrong magnetic order, or give one to a crystal that really has none."], "caution": "Some of these results are doubtful; see the notes after them.", "structure": {"cell": {"a": 5.914, "b": 10.593, "c": 6.044, "beta": 106.22}, "sites": [["Mn", "2a", 0, 0, 0], ["Al", "2a", 0, 0.6736, 0], ["Cl", "4c", 0.2205, 0.8251, 0.2326], ["Cl", "4c", 0.239, 0.6552, 0.7627], ["Cl", "4c", 0.2531, 0.0117, 0.7756]], "relaxed_in": "r²SCAN+U+rVV10 (U = 1.7 eV on Mn)", "starting_structure": "a calculated one from the Open Quantum Materials Database"}, "values": {"refractive_index_at_long_wavelengths": 2.01, "electronic_permittivity": 4.05, "refractive_index_at_589_nm": 2.14, "refractive_index_at_589_nm_by_polarisation": {"at 36° from c": 1.97, "along b": 2.07, "at 20° from a": 2.36}, "birefringence_at_long_wavelengths": 0.229, "birefringence_at_589_nm": 0.392, "abbe_number": null, "onset_of_direct_absorption_at_1_per_μm_eV": 1.56, "onset_above_band_gap_eV": 0.14, "onset_of_direct_absorption_at_10_per_μm_eV": 2.48, "direct_absorption_at_589_nm_per_μm": 0, "efficiency_of_an_ideal_solar_cell_0.5_μm_thick_by_direct_absorption_percent": 17.9}, "ground_state": {"method": "r²SCAN+U+rVV10", "program": "dft", "energy_above_hull_meV_per_atom": 11, "magnetic_order": "ferromagnetic"}, "notes_on_the_results": {"notes": ["Every transition is moved up by 1.03 eV, which makes the least direct gap 1.54 eV, as in HSE06. The band gap in HSE06 is 1.42 eV, and without phonons nothing is absorbed between the two.", "The transition across r²SCAN+U+rVV10's least direct gap, at the zone-boundary point k = (0, 1, 0), is forbidden or nearly so: its Kane energy 2|p|²/m is under 0.01 eV. No transition at that point up to 3.0 eV higher has a mean Kane energy of 1 eV.", "The polarisations' onsets lie close together: their spread, from where one reaches 1 per μm to where all do, is 0.04 eV.", "Up to 9 eV, the mean ε₂, smoothed by 0.1 eV, has 5 peaks, of which the lowest in energy and the most prominent are 1.0 at 1.7 eV, 3.4 at 2.6 eV, 1.9 at 5.5 eV and 1.8 at 6.3 eV.", "The mean index rises by 0.7033 from 656 to 486 nm, for an Abbe number of 1.6, which doesn't count, since the crystal absorbs at or near those wavelengths.", "Sunlight (AM1.5G) offers 31.9 mA/cm² above the band gap of 1.42 eV, of which a film 500 nm thick on a mirror, with no reflection at its front, absorbs 17.6 by direct transitions. With only the radiative loss of a perfect absorber with that gap, a film's efficiency would be 17.9%. That is as uncertain as the absorption near the edge.", "The shift exceeds the gap that it corrects, so the strength of the absorption near the edge is uncertain. Where that absorption is strong, the index is uncertain too, even at long wavelengths. In a magnet one shift for all transitions is crude, and those within an ion's own shell, which colour many such crystals, are missing. Local fields would lower the index and the absorption most for light polarised perpendicular to its layers. In our tests on four layered semiconductors, that index less the one within the layers was 0.2 to 0.6 too high, so a large birefringence may be half the real one, and a small one many times too small or of the wrong sign."]}, "run_times": {"this_property": ["HSE06 single point with band energies (8 atoms, 36 k-points, bands at 5 k-points, spin-polarised): 25 s on 16 vCPUs (Intel Xeon).", "r²SCAN+U+rVV10 single point with independent-particle optics (8 atoms, 240 k-points, 72 bands, k·p interpolation between the k-points, spin-polarised): 77 s on 16 vCPUs (Intel Xeon).", "r²SCAN+U+rVV10 single point with independent-particle optics (8 atoms, 240 k-points, 1 k-point for the optics, 18 empty bands, spin-polarised): 48 s on 16 vCPUs (Intel Xeon).", "Together these used 40 vCPU-minutes."]}}